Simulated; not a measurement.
{"formula": "Mg3Ga2Se6", "space_group": "R3", "property": "large polarons", "method": {"name": "r²SCAN+rVV10, by Fröhlich's model and Feynman's solution of it, from the band masses, the Born charges and the vibrations at Γ, with the response to a field in r²SCAN", "program": "dft", "known_error": "In our tests on six simple semiconductors and halides, the electrons' coupling lay within 20% of the value that follows from measurements in five (listed by Devreese, arXiv:cond-mat/0004497) and was half of it in CuCl (whose measured phonon we took from memory), and holes, edges of d or f bands and compounds of Pb, Bi or Po weren't tested."}, "notes": ["Spin–orbit coupling is left out. Where an edge is made of the levels of Se, other than s levels, it can change that carrier's mass severalfold, and the other values change with the mass.", "Masses are in electron masses, at the polar phonons' energy from each band edge, and α is the Fröhlich coupling. The model leaves out short-range forces, which can trap a carrier whatever its α.", "Here k is in the reciprocal vectors of the cell that is given.", "The remaining notes are on the crystal's structure and ground state.", "The gap in r²SCAN+rVV10 is typically 20 to 30% too narrow, by our tests."], "caution": "Some of these results are doubtful; see the notes after them.", "values": {"electron_frohlich_coupling": 0.717, "electron_polaron_binding_meV": 23, "electron_polaron_mass_m_e": 0.29, "hole_frohlich_coupling": 2.0, "hole_polaron_binding_meV": 67, "hole_polaron_mass_m_e": 2.7, "mean_longitudinal_polar_phonon_meV": 32}, "structure": {"cell": {"a": 7.1, "c": 19.692}, "sites": [["Mg", "9b", 0.0051, 0.3132, 0], ["Ga", "3a", 0, 0, 0.1685], ["Ga", "3a", 0, 0, 0.5043], ["Se", "3a", 0, 0, 0.2913], ["Se", "3a", 0, 0, 0.628], ["Se", "3a", 0, 0, 0.9449], ["Se", "9b", 0.0167, 0.3346, 0.1316]], "relaxed_in": "r²SCAN+rVV10", "starting_structure": "a calculated one, made by putting other elements into a structure from the Materials Project or the Crystallography Open Database and relaxing it with the learned potential PET-OMat"}, "ground_state": {"method": "r²SCAN+rVV10", "program": "dft", "energy_above_hull_meV_per_atom": 55, "magnetic_order": "none"}, "notes_on_the_results": {"notes": ["ε∞ is 5.23 and ε₀ is 8.13, and 1/ε∞ − 1/ε₀, as a mean over directions, is 0.0680. The longitudinal polar modes that screen most lie between 14 and 44 meV. One mean stands for them only roughly.", "Electrons, at Γ: the conductivity mass is 0.25, and α uses ⟨√m⟩² = 0.25. Summed over the polar modes, α is 0.72, and with a mean phonon of 32 meV the length √(ħ/2mω) is 21.6 Å. The polaron is bound by 23.5 meV, and its mass is 0.29.", "Holes, at a point near k = (0.16, 0.06, 0): the conductivity mass is 1.5, and α uses ⟨√m⟩² = 2.0. Summed over the polar modes, α is 2.00, and with a mean phonon of 32 meV the length √(ħ/2mω) is 7.7 Å. The polaron is bound by 66.5 meV, and its mass is 2.7. With the band's anisotropy, the coupling is taken to add to the polaron's mass as α = 2.90 would in a round band. By direction and band, the masses run from about 0.61 to 7.4 or more, so one mass stands for them only roughly. At Γ the valence bands are within 0.03 eV of this edge, which a parabola with that conductivity mass wouldn't be, so the holes' values are rough."]}, "run_times": {"this_property": ["r²SCAN+rVV10 finite-difference Γ-point phonons with their ground state (11 atoms, 4×4×4 k-mesh): 58 s on 16 vCPUs (AMD EPYC).", "r²SCAN DFPT permittivity and Born charges with their ground state (11 atoms, 4×4×4 k-mesh, further k-points of its own for the field's response): 25 s on 16 vCPUs (AMD EPYC).", "r²SCAN+rVV10 single point with band energies, 2 runs (11 atoms, 50 k-points): 17 s (bands at 77 k-points) and 64 s (bands at 393 k-points) on 16 vCPUs (Intel Xeon).", "r²SCAN+rVV10 single point with band energies (11 atoms, 50 k-points, bands at 1 k-point): 15 s on 4 vCPUs (Intel Xeon).", "Together these used 45 vCPU-minutes."]}}